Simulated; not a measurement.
{"formula": "Mg2Ru5AlB2", "space_group": "P4/mbm", "property": "plasma frequency and Fermi velocity", "method": {"name": "r²SCAN", "program": "The DFT code and BoltzTraP2 26.3.1", "known_error": "In our tests on 28 metals, its plasma frequencies missed the measured ones by 13% in the median and were mostly too high, most of all in the magnets Fe and FeSn, at 1.7 and 2.6 times the measured."}, "notes": ["BoltzTraP2 interpolated the bands from 561 irreducible k-points. The sums over the Fermi surface are at 300 K, without spin–orbit coupling. The plasma frequency is Drude's, unscreened. All electrons are taken to have one mean free path λ, which isn't calculated. Correlations that make electrons heavier are left out.", "These are the figures of the magnetic order that is given, and can change much with that order."], "caution": "The crystal's structure or ground state is in some doubt; see the notes after the results.", "values": {"plasma_frequency_eV": 4.77, "rms_fermi_velocity_1e5_m_per_s": 4.05, "resistivity_times_mean_free_path_1e-16_ohm_m2": 10.4, "lowest_plasma_frequency_eV": 3.34, "highest_plasma_frequency_eV": 6.78, "resistivity_times_mean_free_path_along_best_axis_1e-16_ohm_m2": 5.31, "resistivity_times_mean_free_path_along_worst_axis_1e-16_ohm_m2": 20.0, "spin_polarisation_of_current_percent": 13}, "structure": {"cell": {"a": 9.352, "c": 2.923}, "sites": [["Mg", "4g", 0.1762, 0.6762, 0], ["Ru", "2c", 0, 0.5, 0.5], ["Ru", "8j", 0.0685, 0.214, 0.5], ["Al", "2a", 0, 0, 0], ["B", "4g", 0.3742, 0.8742, 0]], "relaxed_in": "r²SCAN", "starting_structure": "a calculated one from the Alexandria database"}, "ground_state": {"method": "r²SCAN", "program": "dft", "energy_above_hull_meV_per_atom": 89, "magnetic_order": "ferromagnetic"}, "notes_on_the_results": {"notes": ["The plasma frequency is 3.34 eV in the ab plane and 6.78 along c, with a root mean square of 4.77.", "The resistivity times λ is 20.0 × 10⁻¹⁶ Ω m² in the ab plane and 5.31 along c, with a harmonic mean of 10.4.", "The mean plasma frequency is 3.58 eV for the majority spin and 3.15 eV for the minority spin, which add in squares. In these sums the two spins have 0.24 and 0.44 states per eV and atom, with root-mean-square velocities of 5.09 and 3.33 × 10⁵ m/s. With one relaxation time, the current's spin polarisation is 13%, in favour of the majority spin.", "The remaining notes are on the crystal's structure and ground state.", "DFT often gives a metal weak moments that the real one lacks, so this one's may not be real.", "The ground state leaves out spin–orbit coupling, which is strong on Ru, and can change or remove the moments, and with them the order and any gap."]}, "run_times": {"this_property": ["r²SCAN single point with band energies, 8 runs (20 atoms, 360 k-points, spin-polarised): from 36 s (bands at 45 k-points) to 1.9 min (bands at 320 k-points) on 16 vCPUs (Intel Xeon), summing to 9.9 min.", "BoltzTraP2, band interpolation and Boltzmann transport, 4 runs (20 atoms, 32 bands): from 7 s (45 irreducible k-points) to 15 s (561 irreducible k-points) on 4 vCPUs (AMD EPYC), summing to 44 s.", "Together these used 2.7 vCPU-hours."]}}